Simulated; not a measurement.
{"film": "CuAl2", "face": "θ-CuAl₂(101)", "precursor": "Cu(P(CH3)3)Cp", "co_reactants": ["AlI3", "H2"], "abbreviations": {"CpH": "cyclopentadiene, C5H6", "Cp": "cyclopentadienyl, C5H5"}, "about": "A calculated cycle of thermal atomic layer deposition (ALD), in growth on one face of the film itself, so it says nothing of nucleation on another material. Its values are calculated, and use a measurement only where they say so. The precursor and the process may never have been tried, and volatility wasn't calculated. * marks an adsorbed species, (g) a gas and (s) a solid. Formulas show which atoms are joined, and no multiple bonds.", "caveat": "In rev-vdW-DF2's tests of this slab with Cl, CO and an adatom, a finer k-mesh than the energies' moved an energy of adsorption by up to 0.03 eV (2.5%), a wider cell (where the site was the same) by 0.01 eV (1.1%), and more held layers by 0.11 eV (10.4%), where the percentages are of those energies' mean size. By rev-vdW-DF2's static energies this ending would take up more Al even at the film's Al-poor limit, so a lone fragment here binds to a face that would probably be partly covered. The film is taken to be this form of the crystal, though it may grow in another, or be amorphous.", "series": ["Thermal ALD on θ-CuAl₂(101) with AlI3 and then H2, in which the metal's precursor changes", "Thermal ALD on θ-CuAl₂(101) from Cu(P(CH3)3)Cp, in which the co-reactant changes", "Thermal ALD from Cu(P(CH3)3)Cp and AlI3 and then H2, in which the film or its face changes"], "conditions": "Cu(P(CH3)3)Cp at 10 Pa for 2 s, then AlI3 at 100 Pa for 10 s, then H2 at 100 Pa for 10 s, each followed by 5 s in vacuum. Single AlI3 units are in equilibrium with larger molecules, which are taken to land as such units with no barrier.", "method": {"slab": "The slab was cut from the crystal at rev-vdW-DF2's lattice (a = 6.044, c = 4.870 Å), and is 6.3 Å thick, with its lowest 42% of atoms held and Al and Cu outermost. In rev-vdW-DF2 its surface energy is 20% above that of the lowest face that was tried, (001), at chemical potentials midway between those of the film's equilibria with its two neighbouring solids.", "dft": "Plane-wave PAW DFT in our DFT code. Each adsorbed fragment and each step was calculated alone on a slab about 11 to 14 Å wide. Learned potentials proposed poses and paths, and rev-vdW-DF2 gave the structures and the adsorbates' harmonic vibrations. r²SCAN+rVV10, optB88-vdW and RPBE are single points on those. optB88-vdW is close kin to rev-vdW-DF2, so their agreement shows little. RPBE has no dispersion, and can leave a molecule unbound on those structures, which acts as a false barrier to its landing, so its kinetics means little for bulky precursors.", "network": "The steps were listed by rule: the loss of each ligand, the scissions of small fragments, chosen transfers of H and of ligands, and the ways to volatile products. A step outside that list may be faster. A metal complex or silane that any of our cycles doses is taken only in the pose in which it lands, even where a step makes it on the face. Some have a form that is lower by 0.2 to about 2 eV, so such a step can be far too slow. A larger ligand breaks down only by the one or two routes that a rough search with the learned potential PET-MAD found easiest, and takes H in one order. That choice matters: for one Ru precursor, adding other cycles' carbon fragments cut the growth 7 to 600 times, and the precursor's own deposition thousands of times. The co-reactant by itself runs on all this cycle's steps, which depend on the precursor's ligands, so its own deposit, and whether growth counts as self-limited, can differ greatly between cycles on one face.", "rates": "Harmonic transition-state theory, on the adsorbates' own modes less a saddle's lowest, with those under 50 cm⁻¹ raised to that, and ideal gases with their full entropy. There's no tunnelling, and equivalent paths count once. Diffusion and a molecule's landing in its adsorbed state are assumed to have no barrier. An atom joins or leaves a solid, with no barrier, as a bare adatom. On a flat face a lone one usually lies well above the solid, so the last ligand may leave more easily at a real step or island. A metal atom can also do so with one of the face's O, as at a kink, and in a further run with one halogen. Either can give etching, which may or may not be real. Where DFT's layers of a compound film's own elements, or of Al or Zn, gather into islands, atoms also pass straight between those and the solids, which can speed etching as well as growth, though a step's values are a lone adatom's. Other atoms first have to leave theirs.", "simulation": "Our own mean-field rate equations, with 15 sites a nm² and nothing fitted to measurements, ran from the clean face for up to 100 cycles. Residues can go on building up for thousands, so even a growth that isn't marked as still changing may later fall, or stop. By-products never return, one with a metal, Si or B but no C or H leaves no faster than its vapour pressure in that functional allows (where it isn't also a reactant, and the calculated solids and 100 Pa of O2 can make it up; RPBE's is often many powers of ten above the others', and can give false etching), and the face keeps its structure. In a cycle, residues stay on top and block the face, and a solid that their chemical potentials favour is only noted. The precursor was also run by itself, on the steps that all its cycles on this face share, and once more with its metal's carbides, nitrides, oxides and phosphides free to grow and one atomic layer of the film within reach. Any carbon of its own can also become graphite, with no barrier, in a third such run, and in no other. In those three its own O, and its N except on a nitride, are crowded as its other fragments are. No other solid has a surface of its own, so the model can miss the growth of an oxide that ends a real window. The cycles ended sooner only where they repeated exactly, or were very slow to integrate. Any others are marked as still changing if their deposit varied by over 5% plus 0.005 atoms a nm² in the last 30, unless they swing. A swing's mean can depend on the time steps. The metal and each calculated compound of the film's two elements can grow, with no barrier to nucleation or to mixing, though a bare metal atom reaches a compound only through its pure solid, and one atomic layer of the earlier film can react in each cycle, or in the whole of a reactant's run by itself. Many windows rest on that depth. Bare foreign adatoms that are under 1e-20 a site name no solid, unless the face also holds islands of them, or bare carbon chains.", "crowding": "A fragment's binding weakens as in DFT's layers of it, or of one with the same two or more atoms other than H, and steeply beyond the densest, which a small cell can make too sharp for a large ligand. Any other, and NH3, is raised by the layer's spreading pressure times its van der Waals footprint, and if it's volatile by at most its binding. Any attraction in DFT's layers is left out, unless single atoms gather into islands. A gas with a calculated vapour pressure counts as volatile above 1e-4 Pa, a sharp switch that can itself start or stop the growth. Only this cycle's own layers lend their curves, so another cycle on this face may crowd the same fragment differently. A molecule that may lie on top of the layer takes almost no room, so one that evaporates slowly can pile up past a layer. A metal complex's saddle is raised as its reactants are, and any other by the mean of its two sides. There are no hydrogen bonds between unlike species, so NH3 and H2O are hindered too much. In 5678 of our rev-vdW-DF2 calculations of a fragment or a saddle in a layer of another, made after this rule was chosen, the mean rise was 0.52 eV, and 0.80 eV by this rule, whose mean error was 0.50 eV (77% of the rises' mean size). 40% of those layers were of O, CO, Cl or F, and 75% on pure metals. A full layer can jam, since a step's products need their whole size in it, which can give a false lack of growth. Growth can be very sensitive to those sizes: making one residue 7% smaller cut one cycle's a hundredfold, and giving fragments that differ only in H their own sizes, in place of one, moved some onsets by over 200 K, in several functionals alike. The model also assumes that H crowds only H, that bare metal atoms crowd only each other, that a co-reactant's own O, N, halogen, Si, B, Al or Zn species crowd only each other (but for O beside a halide or oxide precursor), and that all the rest crowd each other. In DFT's layers those groups do crowd each other. The assumption stands in for a real layer's defects and for reactions on top of it, so the groups' amounts can add up to more than a real face holds. One further run has a single group. Where a layer was calculated in two cells, and its lone fragment binds more strongly in the wider one than in the narrower, that gain is left out, as is any smaller repulsion."}, "checks_against_measurements": ["This model missed our pass mark against published processes (70% of each outcome right, and temperatures within 50 K, better than guessing their median and 75% in order). So did an earlier version, whose cases guided its changes. It ran at its own doses, on flat faces, and is fitted to no case, but wasn't built blind to any. Growth counted, self-limited or not, at any temperature that the paper tried, unless one foreign solid stayed favoured. The figures are rev-vdW-DF2's. Its new cases are too few for a pass. Of 6 processes that grew the metal, it grew it in 3, but all of those are just old cases with one more dose. In 6 that grew an oxide or a nitride, it grew no metal, but nothing else either. For 7 precursors, its temperatures of decomposition were a mean 219 K from the published ones (42% of the absolute temperature; +162 K with its sign), or 120 K (23%; +40 K) if their carbon can become graphite, against 85 K for guessing their median. Many of the published ones are only upper bounds, and one is disputed. On the old cases, which are no test of the changes, it grew the metal in 19 of the 24 that did (RPBE in 4, and rev-vdW-DF2 in 2 if every adsorbate crowds every other), and wrongly in 3 of the 11 that didn't. It was off by 78 K (16%; +58 K) in 18 lowest reported temperatures of growth, against 47 K for guessing, and by 267 K (50%; +255 K) in 8 of decomposition, or 126 K (24%; +37 K) with graphite, against 86 K. Temperatures outside 50 to 650 °C count as those ends, and without graphite 9 of the 15 precursors didn't decompose below 650 °C. Most of the processes that grew the metal burn the ligands of Ru, Rh or Ir, and none confirms the model's growth from a chloride, or of a silicide or an aluminide.", "The model also missed our pass mark on published processes for Co, Cu, Ni, Pt, W and four nitrides, with no silicide or aluminide among them. They were listed beforehand, but the model was then changed after runs on closely related cycles, and a few weren't calculated. In rev-vdW-DF2 it grew the metal in 13 of 15 that did (7 if every adsorbate crowds every other, and 4 in RPBE), though two of those were only a Cu precursor's own decomposition. The count stayed at 13 until more of nitrogen's steps were added, which made it 14, but that came after these results had been seen, so the gain is no test. It grew the metal in just 2 of 12 more that had been set aside as poorer tests. It grew a conducting nitride in 2 of 10 that did, and only from 450 °C. Of 28 that gave an oxide, another nitride or nothing, it wrongly grew the conductor in 11 (4 with that crowding), and nothing in 14. With O₂ or O₃ as the only co-reactant, all 12 processes of Co, Cu, Ni and W really gave oxides, but it gave the metal in 7. It was off by a mean 122 K (23% of the absolute temperature; +89 K with its sign) in 11 lowest reported temperatures of growth, most of all on the nitrides, against 79 K for guessing their median. In 11 temperatures of decomposition, many only bounds and none on Cu or Ni, it was off by 264 K (51%; +264 K), or 135 K (26%; +84 K) with graphite, against 66 K. Those figures count as 650 °C the 2 that didn't grow below that, and the 7 that didn't decompose (1 with graphite).", "Against the tabulated enthalpies of 26 whole reactions of 12 precursors (halides, carbonyls and RuO₄), for each molecule of precursor, the mean absolute error was 1.57 eV (47% of the mean size) in rev-vdW-DF2, 1.59 (47%) in r²SCAN+rVV10, 1.94 (57%) in optB88-vdW and 1.76 (52%) in RPBE. Every one was too far uphill in every method, so the methods' spread doesn't show this error. VASP repeated three of them in all but RPBE, and was a further 0.05 to 0.36 eV uphill (2% to 13% of the error). In rev-vdW-DF2, 93 differences between them of over 0.3 eV (5.1 on average) were 15% off, and 95% had the right sign. So rev-vdW-DF2 missed our pass mark (0.5 eV and 15%). For 3 that burn two precursors' ligands, the mean absolute error was 5.53 eV (8.9% of the mean size) in rev-vdW-DF2, 4.46 (7.1%) in r²SCAN+rVV10, 5.67 (9.1%) in optB88-vdW and 4.88 (7.8%) in RPBE. So rev-vdW-DF2 missed our pass mark (the same).", "Against 15 barriers of small molecules on Ru, Rh, Ir and NiAl, derived from measurements (three are those of functionals that match molecular beams, one of them RPBE), the mean absolute error was 0.41 eV (46% of the mean size) in rev-vdW-DF2, 0.50 (55%) in r²SCAN+rVV10, 0.35 (39%) in optB88-vdW and 0.16 (18%) in RPBE. On average rev-vdW-DF2 put the 7 from the gas 0.56 eV (77%) too low, the 5 splittings on the surface 0.29 eV (31%) too low and the 3 recombinations 0.28 eV (22%) too high. In rev-vdW-DF2, 29 differences between them of over 0.2 eV (0.87 on average) were 58% off, and 86% had the right sign. So rev-vdW-DF2 missed our pass mark (0.2 eV and 25%, with differences under 50% off and 85% right in sign). RPBE met it. Trends between faces are barely tested. No measured case had a halogen, a precursor or a large ligand, or was on Mo or a silicide.", "Against 9 binding energies of H, O and small molecules on Ru, Rh and Ir, derived from measurements, the mean absolute error was 0.33 eV (29% of the mean size) in rev-vdW-DF2, 0.49 (43%) in r²SCAN+rVV10, 0.33 (29%) in optB88-vdW and 0.29 (25%) in RPBE. In rev-vdW-DF2, all of them were too strong. RPBE's error is mostly that of NH₃ and two alkanes, which it binds too weakly or not at all. In rev-vdW-DF2, 7 differences between them of over 0.2 eV (0.61 on average) were 25% off, and 100% had the right sign. So rev-vdW-DF2 missed our pass mark (0.2 eV and 25%, with differences under 50% off and 85% right in sign). Trends between faces are barely tested. No measured case had a halogen, a precursor or a large ligand, or was on Mo or a compound."], "this_network": {"fragments": 75, "steps": {"with a saddle": 91, "with no saddle on their lowest proposed path": 2, "with an estimated top": 2, "dropped, since a fragment of theirs falls apart by itself": 1}, "layers": 13}, "how_steps_are_given": "Each functional's list is the reaction energy and the barrier (electronic, in eV), and log10 of the rate constant per second at 200, 300 and 400 °C. All are for the bare face, and count from reactants that lie apart, so crowding changes them. A rate is the constant times each reactant's coverage, and a landing's is for one site at its dose's pressure. The bonds and the prefactor are rev-vdW-DF2's, and the prefactor goes with the electronic barrier at 300 °C. The lists of fastest steps rank only scissions, chosen transfers and desorption, and not additions or most other reverse steps, which may be faster.", "cycle": {"simulation": "rev-vdW-DF2's at 250 °C", "outcome": "self-limited growth, off the film's composition, with solid C favoured", "its last cycle's balance for each Cu atom, to two figures, without traces but with side reactions, which an endless supply of gas can make huge": "Cu(P(CH3)3)Cp(g) + 0.5 H2(g) → Cu(s) + CpH(g) + P(CH3)3(g)", "route": "One closed route along that cycle's net flows, for one unit of Cu. Others run beside it, so its net reaction needn't be the balance. On balance this route takes up no AlI3.", "net": {"reaction": "Cu(P(CH3)3)Cp(g) + 1/2 H2(g) → Cu(s) + CpH(g) + P(CH3)3(g)", "electronic energy, and free energy at 200, 300 and 400 °C with each gas at 1 bar, in eV": {"rev-vdW-DF2": [-0.36, -0.66, -0.72, -0.79], "r²SCAN+rVV10": [-0.31, -0.62, -0.68], "optB88-vdW": [-0.38, -0.68, -0.75, -0.81], "RPBE": [-0.37, -0.67, -0.8]}, "by_other_methods": {"about": "Enthalpy at 298 K, partly from measurement. The gases and the solid's free atoms are in each method, in Gaussians, with rev-vdW-DF2's vibrations. The atoms condense by their elements' measured enthalpies of sublimation (CRC Handbook, 2000), and a compound forms from its elements in rev-vdW-DF2. It has no spin–orbit coupling, whose lowering of a heavy atom would put deposition further downhill. No rate or simulation uses it. Against the tabulated enthalpies of 12 reductions of gaseous halides and oxides by H₂, the mean absolute error was 0.46 eV (20% of the mean size) in ωB97M-V, 0.55 (23%) in ωB97M(2) and 0.35 (15%) in CCSD(T). So ωB97M-V missed our pass mark (0.5 eV and 15%). On the 26 reactions by which the slabs' methods were checked, the mean absolute error was 0.72 eV (21% of the mean size) in ωB97M-V, 0.85 (25%) in ωB97M(2) and 0.32 (9.4%) in CCSD(T). On the 3 that burn ligands, the mean absolute error was 1.68 eV (2.7% of the mean size) in ωB97M-V, 1.68 (2.7%) in ωB97M(2) and 0.32 (2.1%) in CCSD(T) (on the 1 that gave a value). No scored case had Rh or Ir.", "enthalpy_at_25_°C_eV": {"CCSD(T)": 0.26, "ωB97M-V": -0.25, "ωB97M(2)": 0.28}}}, "doses": [{"dose": "Cu(P(CH3)3)Cp", "sum": "Cu(P(CH3)3)Cp(g) → Cu(s) + 2/3 CpH(g) + P(CH3)3(g) + 1/3 cyclo[CCCHCHCH]*", "steps": [{"step": "Cu(P(CH3)3)Cp(g) → Cu(P(CH3)3)(Cp)*", "rev-vdW-DF2": [-1.72, 0.0, 3.8, 3.7, 3.7], "r²SCAN+rVV10": [-1.92, 0.0, 3.8, 3.7, 3.7], "optB88-vdW": [-1.87, 0.0, 3.8, 3.7, 3.7], "RPBE": [-0.32, 0.0, 1.7, 1.3, 1.1]}, {"step": "Cu(P(CH3)3)(Cp)* → Cu(P(CH3)3)* + (Cp)*", "rev-vdW-DF2": [-0.94, 0.06, 11.7, 11.8, 11.9], "r²SCAN+rVV10": [-1.16, 0.03, 12.0, 12.1, 12.2], "optB88-vdW": [-0.83, 0.06, 11.7, 11.8, 11.9], "RPBE": [-0.85, 0.1, 11.3, 11.5, 11.6], "bonds_at_the_saddle": "Cu–C 2.54 Å", "log10_prefactor": 12.4}, {"step": "Cu(P(CH3)3)* → Cu* + P(CH3)3*", "rev-vdW-DF2": [0.28, 0.69, 5.2, 6.5, 7.3], "r²SCAN+rVV10": [0.28, 4.6, 6.0, 7.0], "optB88-vdW": [0.3, 0.7, 5.1, 6.4, 7.3], "RPBE": [0.29, 0.77, 4.3, 5.7, 6.7], "bonds_at_the_saddle": "Cu–P 2.63 Å", "log10_prefactor": 12.5}, {"step": "(Cp)* → cyclo[CCHCHCHCH]* + H*", "times": "1/3", "rev-vdW-DF2": [0.3, 1.46, -0.9, 1.5, 3.3], "r²SCAN+rVV10": [0.29, 1.49, -1.3, 1.2, 3.0], "optB88-vdW": [0.26, 1.5, -1.4, 1.2, 3.0], "RPBE": [0.31, 1.38, -0.1, 2.2, 3.8], "bonds_at_the_saddle": "C–H 1.80 Å", "log10_prefactor": 14.4}, {"step": "cyclo[CCHCHCHCH]* → cyclo[CCCHCHCH]* + H*", "times": "1/3", "rev-vdW-DF2": [0.25, 1.39, 0.0, 2.3, 4.0], "r²SCAN+rVV10": [0.05, 1.38, 0.2, 2.4, 4.0], "optB88-vdW": [0.28, 1.4, -0.1, 2.2, 3.8], "RPBE": [0.34, 1.38, 0.1, 2.4, 4.0], "bonds_at_the_saddle": "C–H 1.67 Å", "log10_prefactor": 14.6}, {"step": "(Cp)* + H* → CpH*", "times": "2/3", "rev-vdW-DF2": [0.37, 0.92, 3.8, 5.4, 6.6], "r²SCAN+rVV10": [0.47, 1.13, 1.6, 3.6, 5.1], "optB88-vdW": [0.37, 0.94, 3.6, 5.3, 6.5], "RPBE": [0.43, 0.79, 5.2, 6.7, 7.7], "bonds_at_the_saddle": "C–H 1.49 Å", "log10_prefactor": 13.6}, {"step": "CpH* → CpH(g)", "times": "2/3", "rev-vdW-DF2": [0.69, 0.69, 11.2, 12.3, 13.1], "r²SCAN+rVV10": [0.94, 0.94, 8.5, 10.1, 11.2], "optB88-vdW": [0.69, 0.69, 11.2, 12.3, 13.1], "RPBE": [-0.35, 0.0, 13.0, 13.1, 13.1], "log10_prefactor": 18.4}, {"step": "P(CH3)3* → P(CH3)3(g)", "rev-vdW-DF2": [1.22, 1.22, 4.3, 6.4, 7.8], "r²SCAN+rVV10": [1.46, 1.46, 1.7, 4.3, 6.0], "optB88-vdW": [1.22, 1.22, 4.4, 6.4, 7.8], "RPBE": [0.47, 0.47, 12.4, 13.0, 13.1], "log10_prefactor": 17.1}, {"step": "Cu* → Cu(s)", "reaction_energy_eV": {"rev-vdW-DF2": 0.0, "r²SCAN+rVV10": 0.02, "optB88-vdW": -0.02, "RPBE": 0.13}}]}, {"dose": "H2", "sum": "1/3 cyclo[CCCHCHCH]* + 1/2 H2(g) → 1/3 CpH(g)", "steps": [{"step": "H2(g) → H2*", "times": "1/2", "rev-vdW-DF2": [-0.04, 0.0, 5.8, 5.7, 5.7], "r²SCAN+rVV10": [-0.04, 0.0, 5.8, 5.7, 5.7], "optB88-vdW": [-0.06, 0.0, 5.8, 5.7, 5.7], "RPBE": [0.01, 0.01, 5.8, 5.7, 5.7]}, {"step": "H2* → 2 H*", "times": "1/2", "rev-vdW-DF2": [-0.45, 0.68, 3.5, 4.6, 5.3], "r²SCAN+rVV10": [-0.78, 0.42, 6.2, 6.8, 7.3], "optB88-vdW": [-0.41, 0.79, 2.3, 3.6, 4.5], "RPBE": [-0.34, 0.83, 2.0, 3.3, 4.3], "bonds_at_the_saddle": "H–H 1.23 Å", "log10_prefactor": 10.6}, {"step": "cyclo[CCCHCHCH]* + H* → cyclo[CCHCHCHCH]*", "times": "1/3", "rev-vdW-DF2": [-0.25, 1.14, 1.7, 3.8, 5.3], "r²SCAN+rVV10": [-0.05, 1.33, -0.3, 2.1, 3.8], "optB88-vdW": [-0.28, 1.13, 3.9, 5.3], "RPBE": [-0.34, 1.04, 2.7, 4.6, 6.0], "bonds_at_the_saddle": "C–H 1.67 Å", "log10_prefactor": 13.8}, {"step": "cyclo[CCHCHCHCH]* + H* → (Cp)*", "times": "1/3", "rev-vdW-DF2": [-0.3, 1.15, 1.5, 3.7, 5.2], "r²SCAN+rVV10": [-0.29, 1.2, 1.0, 3.3, 4.8], "optB88-vdW": [-0.26, 1.24, 0.6, 2.9, 4.6], "RPBE": [-0.31, 1.07, 2.4, 4.4, 5.8], "bonds_at_the_saddle": "C–H 1.80 Å", "log10_prefactor": 13.8}, {"step": "(Cp)* + H* → CpH*", "times": "1/3", "values": "as above"}, {"step": "CpH* → CpH(g)", "times": "1/3", "values": "as above"}]}]}, "competing_reactions": {"fastest_steps_of_each_reactant_and_ligand": {"Cu(P(CH3)3)(Cp)*": [{"step": "Cu(P(CH3)3)(Cp)* → Cu(P(CH3)3)* + (Cp)*", "values": "as above"}, {"step": "Cu(P(CH3)3)(Cp)* → Cu(Cp)* + P(CH3)3*", "rev-vdW-DF2": [-0.75, 0.57, 7.0, 8.0, 8.7], "r²SCAN+rVV10": [-1.02, 0.66, 6.0, 7.2, 8.0], "optB88-vdW": [-0.61, 0.57, 7.0, 8.0, 8.8], "RPBE": [-0.57, 0.56, 7.0, 8.1, 8.8], "bonds_at_the_saddle": "Cu–P 2.92 Å", "log10_prefactor": 13.0}, {"step": "Cu(P(CH3)3)(Cp)* + H* → Cu(P(CH3)3)* + CpH*", "note": "Its top isn't a converged saddle, but is held where a learned potential's was.", "rev-vdW-DF2": [-0.58, 5.0, 6.4, 7.3], "r²SCAN+rVV10": [-0.69, 0.81, 4.4, 5.8, 6.9], "optB88-vdW": [-0.46, 0.73, 5.1, 6.5, 7.4], "RPBE": [-0.42, 0.69, 5.6, 6.9, 7.8], "log10_prefactor": 12.9}, {"step": "Cu(P(CH3)3)(Cp)* → Cu(P(CH3)3)Cp(g)", "rev-vdW-DF2": [1.72, 1.72, 0.1, 3.1, 5.2], "r²SCAN+rVV10": [1.92, 1.92, -2.0, 1.4, 3.8], "optB88-vdW": [1.87, 1.87, -1.5, 4.1], "RPBE": [0.32, 0.32, 13.0, 13.1, 13.1], "log10_prefactor": 18.3}], "AlI3*": [{"step": "AlI3* → AlI2* + I*", "rev-vdW-DF2": [-0.1, 0.01, 12.2, 12.2, 12.2], "r²SCAN+rVV10": [-0.15, 0.0, 12.5, 12.4, 12.4], "optB88-vdW": [-0.08, 0.0, 12.3, 12.3, 12.3], "RPBE": [-0.17, 0.04, 11.9, 12.0, 12.0], "bonds_at_the_saddle": "Al–I 3.05 Å", "log10_prefactor": 12.3}, {"step": "AlI3* → AlI3(g)", "rev-vdW-DF2": [1.94, 1.94, -3.1, 0.4, 2.7], "r²SCAN+rVV10": [2.15, 2.15, -5.3, -1.5, 1.1], "optB88-vdW": [1.97, 1.97, -3.4, 0.1, 2.5], "RPBE": [0.91, 0.91, 7.9, 9.4, 10.4], "log10_prefactor": 17.4}], "H2*": [{"step": "H2* → H2(g)", "rev-vdW-DF2": [0.04, 0.04, 11.5, 11.4, 11.4], "r²SCAN+rVV10": [0.04, 0.04, 11.6, 11.5, 11.4], "optB88-vdW": [0.06, 0.06, 11.4, 11.3, 11.3], "RPBE": [-0.01, 0.0, 12.1, 11.9, 11.7], "log10_prefactor": 11.8}, {"step": "H2* → 2 H*", "values": "as above"}], "P(CH3)3*": [{"step": "P(CH3)3* → P(CH3)3(g)", "values": "as above"}, {"step": "P(CH3)3* → P(CH3)2* + CH3*", "rev-vdW-DF2": [-0.06, -6.0, -2.7, -0.4], "r²SCAN+rVV10": [-0.16, 1.9, -7.0, -3.6, -1.1], "optB88-vdW": [-0.1, 1.81, -6.0, -2.7, -0.4], "RPBE": [-0.01, 2.01, -8.1, -4.5, -1.9], "bonds_at_the_saddle": "P–C 2.46 Å", "log10_prefactor": 13.2}], "(Cp)*": [{"step": "(Cp)* → cyclo[CCHCHCHCH]* + H*", "values": "as above"}]}, "the_precursor_alone": {"about": "One dose and purge of the precursor on the clean face at 400 °C, in rev-vdW-DF2's simulation.", "gases_given_off_less_taken_up_per_nm2": {"Cu(P(CH3)3)Cp(g)": -23, "P(CH3)3(g)": 23, "AlCp(g)": 10, "CpH(g)": 8.5, "H2(g)": 0.024}, "left_on_each_nm2": {"Cu*": 6.5, "cyclo[CCCHCHCH]*": 4.2, "C*": 0.089}, "one_of_its_routes": "Cu(P(CH3)3)Cp(g) → Cu(s) + 2/3 CpH(g) + P(CH3)3(g) + 1/3 cyclo[CCCHCHCH]*", "steps": [{"step": "Cu(P(CH3)3)Cp(g) → Cu(P(CH3)3)(Cp)*", "values": "as above"}, {"step": "Cu(P(CH3)3)(Cp)* → Cu(P(CH3)3)* + (Cp)*", "values": "as above"}, {"step": "Cu(P(CH3)3)* → Cu* + P(CH3)3*", "values": "as above"}, {"step": "(Cp)* → cyclo[CCHCHCHCH]* + H*", "times": "1/3", "values": "as above"}, {"step": "cyclo[CCHCHCHCH]* → cyclo[CCCHCHCH]* + H*", "times": "1/3", "values": "as above"}, {"step": "(Cp)* + H* → CpH*", "times": "2/3", "values": "as above"}, {"step": "CpH* → CpH(g)", "times": "2/3", "values": "as above"}, {"step": "P(CH3)3* → P(CH3)3(g)", "values": "as above"}, {"step": "Cu* → Cu(s)", "values": "as above"}]}, "by_thermodynamics": {"about": "Each reactant's most favourable overall reaction by itself or with the film, whatever its rate, among the calculated solids and this network's gases, by rev-vdW-DF2's free energy at 300 °C.", "Cu(P(CH3)3)Cp": {"reaction": "38/3 CuAl2(s) + Cu(P(CH3)3)Cp(g) → 8/3 Al4C3(s) + 41/3 CuAl(s) + AlP(s) + 7 H2(g)", "electronic energy, and free energy at 200, 300 and 400 °C with each gas at 1 bar, in eV": {"rev-vdW-DF2": [-4.44, -8.19, -8.65, -9.12], "r²SCAN+rVV10": [-5.61, -9.37, -9.83, -10.3], "optB88-vdW": [-6.18, -9.93, -10.39, -10.86], "RPBE": [-0.82, -4.57, -5.03, -5.5]}, "agreement": "The functionals agree on the sign at 300 °C, where they differ by up to 5.36 eV, or 63% of its mean size."}, "AlI3": "none", "H2": "none"}, "decomposition_in_the_gas": {"method": "Single points in Gaussian bases in our DFT code, on PBE0-D3(BJ) structures, for the single steps that a search with the learned potential OrbMol-v2 found likeliest. Saddles have transition-state theory's rates, and bonds that break without one a ceiling, from rejoining at every collision. The rates are for 10 Pa of the vapour in 100 Pa of N2, and are forward ones alone, so less is lost where the products rejoin. Surfaces, chains and routes of several steps aren't counted, and can be far faster. Against 5 measured rates of silanes' and aluminium alkyls' eliminations at high pressure, the rates were off by a mean factor of 18.1 in ωB97M-V, 19.8 in PBE0-D3(BJ) and 86.0 in r²SCAN-D4. As free-energy barriers, in ωB97M-V, 8 differences between them of over 0.2 eV (0.68 on average) were 29% off, and 100% had the right sign. So ωB97M-V missed our pass mark (tenfold, with differences under 50% off and 85% right in sign). No transition metal's rate was checked, nor the slowing at low pressure. These rates aren't in the simulation.", "Cu(P(CH3)3)Cp": {"fastest_at_400_°C": "Cu(P(CH3)3)Cp → CuCp + P(CH3)3", "doubts": ["Some of these results are doubtful; see the notes after them."], "log10 of a ceiling on the calculated channels' forward rate per second at 200, 300 and 400 °C": {"ωB97M-V": [-5.2, -1.2, 1.6], "PBE0-D3(BJ)": [-7.0, -2.7, 0.3], "r²SCAN-D4": [-10.7, -5.7, -2.3], "ωB97M(2)": [-9.4, -4.7, -1.4], "CCSD(T)": [-8.1, -3.6, -0.4]}, "notes_on_the_results": {"doubts": ["ωB97M-V's energy of Cu(P(CH3)3)Cp → CuCp + P(CH3)3 is 26 kJ/mol below CCSD(T)'s 240 (both electronic), so the main value is unsure."]}}, "AlI3": {"fastest_at_400_°C": "AlI3 → AlI2 + I", "log10 of a ceiling on the calculated channels' forward rate per second at 200, 300 and 400 °C": {"ωB97M-V": [-21.0, -15.3, -11.3], "PBE0-D3(BJ)": [-20.9, -15.2, -11.2], "r²SCAN-D4": [-20.4, -14.8, -10.9], "ωB97M(2)": [-22.0, -16.1, -12.0], "CCSD(T)": [-21.9, -16.1, -12.0]}, "notes_on_the_results": {"doubts": ["The splitting of Al2I6 isn't counted as decomposition. In ωB97M-V, 14.1% of the formula units in 10 Pa are single AlI3 at 100 °C, and 100% at 400 °C. The total lacks their reactions with each other, and the oligomers' own channels."]}}, "H2": {"fastest_at_400_°C": "H2 → 2 H", "log10 of a ceiling on the calculated channels' forward rate per second at 200, 300 and 400 °C": {"ωB97M-V": [-39.8, -31.6, -25.8], "PBE0-D3(BJ)": [-38.0, -30.1, -24.5], "r²SCAN-D4": [-39.4, -31.3, -25.6], "ωB97M(2)": [-39.8, -31.6, -25.8], "CCSD(T)": [-40.2, -31.9, -26.1]}}}}, "simulated_growth": {"about": "Simulated every 25 °C. Growth is the metal's atoms a nm² in the last cycle, and counts from 0.15. It's unlimited, as in chemical vapour deposition, if it's over 30 or if a dose of the precursor by itself still deposits over a quarter as much after 200 to 1,900 s of it, on the shared steps, which lack any traps or routes that this cycle's add. That deposit may then still be changing, by tenfold or more. What one reactant deposits otherwise is named at about that share, and etching is a net loss of the metal. Such rates assume an endless supply of gas. Self-limited growth needn't be saturated, since the cycle may clear the residues that stop a reactant by itself. A window is where growth is self-limited, the metal's share of the deposit is within 9 at.% of the film's, the precursor doesn't go on depositing with its residues, and no foreign solid is named. One is named only if it's favoured at the end of every dose (in unlimited growth, of the precursor's), among the elements and the incomplete set of compounds, nearly all binary, that were calculated. The face also has to hold over one atom a nm² of each of its foreign elements, even if only in whole ligands, so a solid may be favoured within a window too. Of several, the one that gains most for each of its atoms is named, though another may be more stable. Where the cycles swing, and no solid passes that test in all of them, one that passes it in over half of them is named. All four functionals put every checked deposition from a halide, a carbonyl or RuO4 too far uphill, by about half of its enthalpy's mean size, so a lack of growth, or etching, may be false even where they agree.", "doubt": "As the precursor lands, a ligand already lets go of much of its hold on the metal, so its binding includes that, and its first barriers aren't those of the whole molecule. Whether a search finds such a form is partly chance, and can make similar precursors' binding differ by over 2 eV. The precursor's carbon has no sink in the model's main runs, so any that stays shuts the face, and limits the growth by assumption. A lack of deposition by the precursor alone, or a window's upper end, is therefore no sign that it's stable. In the other limit, if its carbon can also become graphite with no barrier, which may be too easy, the precursor alone first goes on depositing at 350 °C in rev-vdW-DF2. Only bare C atoms and chains become graphite, so any other fragments can jam the face, and delay that by over 100 K. At 50 to 100 °C in rev-vdW-DF2; 50 to 75 and 125 °C in optB88-vdW the cycles don't settle, but swing, and their mean is given. Such swings need the model's uniform layer, and may not be real. Up to 400 °C the film is etched as CuI in only some functionals (375 to 400 °C in RPBE), so that may be their error. At 375 °C that gas's vapour pressure is about 1e-5 Pa in rev-vdW-DF2, 1e-8 Pa in r²SCAN+rVV10, 1e-5 Pa in optB88-vdW and 1e2 Pa in RPBE. Near or below the simulated amounts of Cu* and I*, DFT's layers rebuild the face or react, so their saturation is unsure, and a real face may go on reacting.", "rev-vdW-DF2": {"outcomes": {"50 °C": "self-limited growth, off the film's composition", "75 to 100 °C": "self-limited growth, off the film's composition, with solid C favoured", "125 °C": "no growth of CuAl2, with solid C favoured", "150 to 275 °C": "self-limited growth, off the film's composition, with solid C favoured", "300 to 550 °C": "self-limited growth, off the film's composition", "575 °C": "etching", "600 to 650 °C": "etching; a dose converts or removes nearly all of the main solid within reach, so the amounts may depend on that assumed depth"}, "°C": [100, 150, 200, 250, 300, 350, 400], "Cu in a cycle": [0.32, 0.27, 1.5, 5.9, 13, 13, 13], "Al in a cycle": [-0.093, 0, 0, 0, 0, 0, 0], "Cu from the precursor alone, with no sink for its carbon": [0, 0.025, 0, 0, 0, 0, 0], "Cu from the precursor alone, if its residues can form solids, and its carbon graphite, with no barrier": [0, 0.025, 0, 0, 0, 0.17, 8.0], "still_changing_in_the_last_cycle": "125 °C", "earlier_cycles_that_did_grow_where_the_last_doesn't,_if_ten_or_more": {"125 °C": 79}, "where_the_layer_swings_from_cycle_to_cycle_so_that_the_last_ones'_mean_is_given": "50 to 100 °C", "C left in broken ligands by its first dose": [0, 0.53, 9.9, 20, 21, 21, 21]}, "r²SCAN+rVV10": {"outcomes": {"50 to 100 °C": "self-limited growth, off the film's composition", "125 to 200 °C": "self-limited growth, off the film's composition, with solid C favoured", "225 to 525 °C": "self-limited growth, off the film's composition", "550 to 650 °C": "self-limited growth, off the film's composition; a dose converts or removes nearly all of the main solid within reach, so the amounts may depend on that assumed depth"}, "°C": [100, 150, 200, 250, 300, 350, 400], "Cu in a cycle": [3.0, 5.1, 4.5, 12, 13, 12, 11], "Al in a cycle": [0, 0, 0, 0, 0, 0, 0.011], "Cu from the precursor alone, with no sink for its carbon": [0, 0.025, 0, 0, 0, 0, 0], "Cu from the precursor alone, if its residues can form solids, and its carbon graphite, with no barrier": [0, 0.025, 0, 0, 0, 0, 0.54], "C left in broken ligands by its first dose": [0, 0.21, 6.7, 21, 21, 21, 21]}, "optB88-vdW": {"outcomes": {"50 °C": "self-limited growth, off the film's composition", "75 °C": "self-limited growth, off the film's composition, with solid C favoured", "100 to 200 °C": "no growth of CuAl2, with solid C favoured", "225 to 375 °C": "self-limited growth, off the film's composition, with solid C favoured", "400 to 550 °C": "self-limited growth, off the film's composition", "575 to 650 °C": "etching; a dose converts or removes nearly all of the main solid within reach, so the amounts may depend on that assumed depth"}, "°C": [100, 150, 200, 250, 300, 350, 400], "Cu in a cycle": [0, 0.04, 0.15, 0.71, 2.8, 7.9, 12], "Al in a cycle": [0, 0, 0, 0, 0, 0, 0], "Cu from the precursor alone, with no sink for its carbon": [0, 0.029, 0, 0, 0, 0, 0], "Cu from the precursor alone, if its residues can form solids, and its carbon graphite, with no barrier": [0, 0.029, 0, 0, 0.019, 0.89, 16], "still_changing_in_the_last_cycle": "150 °C", "earlier_cycles_that_did_grow_where_the_last_doesn't,_if_ten_or_more": {"150 °C": 31, "175 °C": 18, "200 °C": 40}, "where_the_layer_swings_from_cycle_to_cycle_so_that_the_last_ones'_mean_is_given": "50 to 75 and 125 °C", "C left in broken ligands by its first dose": [0, 0.12, 4.8, 18, 21, 21, 21]}, "RPBE": {"outcomes": {"50 to 75 °C": "no growth of CuAl2", "100 to 250 °C": "no growth of CuAl2, with solid C favoured", "275 to 350 °C": "self-limited growth, off the film's composition, with solid C favoured", "375 °C": "etching", "400 to 650 °C": "etching; a dose converts or removes nearly all of the main solid within reach, so the amounts may depend on that assumed depth"}, "°C": [100, 150, 200, 250, 300, 350, 400], "Cu in a cycle": [0.038, 0.021, 0.022, 0.085, 0.36, 0.39, -3.4], "Al in a cycle": [-0.011, 0, 0, 0, 0, 0, -6.8], "Cu from the precursor alone, with no sink for its carbon": [0.0072, 0.022, 0, 0.0054, 0.017, 0.03, 0], "Cu from the precursor alone, if its residues can form solids, and its carbon graphite, with no barrier": [0.0072, 0.022, 0, 0.0054, 0.018, 0.072, 0.45], "still_changing_in_the_last_cycle": "150 to 175 °C", "earlier_cycles_that_did_grow_where_the_last_doesn't,_if_ten_or_more": {"150 °C": 15, "175 °C": 19, "200 °C": 19, "225 °C": 18, "250 °C": 17}, "C left in broken ligands by its first dose": [0.014, 0.86, 3.9, 3.6, 3.1, 2.7], "at_250_°C_where_the_cycles_give_no_growth": {"left_on_each_nm2": {"Cu*": 6.5, "I*": 2.2, "CuI*": 2.0, "cyclo[CCCHCHCH]*": 1.5}, "most_limiting_step": "H2* → 2 H*, in the dose and purge of H2. Its barrier on the bare face is 0.83 eV. Made ten times faster both ways, it raises the growth a few cycles later from 0.085 to 0.84, the most of 6 tried that pile up no residue. Over the last 20 of 200 more cycles the mean growth is 0.84 with that haste, and 0.085 without."}}, "rev-vdW-DF2, if every adsorbate crowds every other": {"50 to 150 °C": "no growth of CuAl2", "175 to 400 °C": "no growth of CuAl2, with solid C favoured", "425 to 550 °C": "self-limited growth, off the film's composition, with solid C favoured", "575 °C": "no growth of CuAl2", "600 to 650 °C": "etching; a dose converts or removes nearly all of the main solid within reach, so the amounts may depend on that assumed depth"}, "rev-vdW-DF2, if a metal atom can join or leave the film with one halogen, as at a kink": {"50 °C": "self-limited growth, off the film's composition", "75 to 100 °C": "self-limited growth, off the film's composition, with solid C favoured", "125 °C": "no growth of CuAl2, with solid C favoured", "150 to 275 °C": "self-limited growth, off the film's composition, with solid C favoured", "300 to 550 °C": "self-limited growth, off the film's composition", "575 °C": "etching", "600 to 650 °C": "etching; a dose converts or removes nearly all of the main solid within reach, so the amounts may depend on that assumed depth"}}, "one_simulated_cycle": {"about": "Cycle 30 of rev-vdW-DF2's simulation at 250 °C, on each nm². Only the largest amounts are given.", "doses": [{"dose": "Cu(P(CH3)3)Cp", "gases_given_off_less_taken_up": {"P(CH3)3(g)": 5.9, "Cu(P(CH3)3)Cp(g)": -5.9, "CpH(g)": 3.9}, "left_after_its_purge": {"Cu*": 6.5, "cyclo[CCCHCHCH]*": 4.1, "I*": 4.1, "CuI*": 0.23}, "change_in_solids": {"Cu(s)": 5.9}}, {"dose": "AlI3", "gases_given_off_less_taken_up": {"AlI3(g)": 0.0062}, "left_after_its_purge": {"Cu*": 6.5, "cyclo[CCCHCHCH]*": 4.1, "I*": 4.1, "CuI*": 0.23}, "change_in_solids": {}}, {"dose": "H2", "gases_given_off_less_taken_up": {"H2(g)": -2.9, "CpH(g)": 2.0}, "left_after_its_purge": {"Cu*": 6.5, "I*": 4.1, "cyclo[CCCHCHCH]*": 2.1, "CuI*": 0.23}, "change_in_solids": {}}]}, "simulated_window_up_to_400_°C": {"rev-vdW-DF2": "none", "r²SCAN+rVV10": "none", "optB88-vdW": "none", "RPBE": "none", "agreement": "No functional has one.", "rev-vdW-DF2, if every adsorbate crowds every other": "none", "rev-vdW-DF2, if a metal atom can join or leave the film with one halogen, as at a kink": "none", "self-limited growth, without the window's other conditions": {"rev-vdW-DF2": "50 to 100 and 150 to 400 °C", "r²SCAN+rVV10": "50 to 400 °C", "optB88-vdW": "50 to 75 and 225 to 400 °C", "RPBE": "275 to 350 °C"}}}